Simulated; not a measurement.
{"formula": "C15H15NO8", "space_group": "P-1", "property": "point defect", "of": {"defect": "H vacancy", "site_is_one_of": [["H", "2i", 0.0203, 0.7892, 0.1594], ["H", "2i", 0.0704, 0.9664, 0.3637], ["H", "2i", 0.0786, 0.5055, 0.7394], ["H", "2i", 0.1262, 0.1598, 0.2794], ["H", "2i", 0.1284, 0.2889, 0.6227], ["H", "2i", 0.2239, 0.3116, 0.1141], ["H", "2i", 0.253, 0.9169, 0.6521], ["H", "2i", 0.3259, 0.8522, 0.4758], ["H", "2i", 0.3444, 0.6086, 0.7965], ["H", "2i", 0.3328, 0.4572, 0.1422], ["H", "2i", 0.3252, 0.0688, 0.8082], ["H", "2i", 0.3762, 0.6321, 0.3585], ["H", "2i", 0.356, 0.2746, 0.8244], ["H", "2i", 0.3665, 0.0867, 0.9321], ["H", "2i", 0.4665, 0.2875, 0.0635]]}, "method": {"name": "HSE06 supercell at one k-point, with the atoms held where r²SCAN+rVV10 left them after a search in PBEsol, and corrected for its size", "program": "VASP 6.6.1, with our DFT code for the band gap and the permittivities, and pydefect 0.10.1 for the correction"}, "notes": ["Charges from +3 to −1 were calculated, in a supercell of 156 atoms whose images lie 9.1 Å apart. There, at one mean-value k-point, away from Γ, VASP relaxed ten defect structures with PBEsol, and then, with r²SCAN+rVV10, the best at each charge that the defect held. A relaxation stops, often at its first step in the second functional, once it is predicted to gain under 4 meV more in the first or 8 meV in the second, and that gain is counted. One that runs out of steps may have up to 50 meV left. The size correction (after Kumagai and Oba) uses a static permittivity of 2.9 to 3.7 by axis. Of the 15 sites that H has, only three were calculated.", "The remaining notes are on the crystal's structure and ground state.", "In a crystal of molecules, the gap in r²SCAN+rVV10 was typically 35 to 45% narrower than by G₀W₀ in our tests."], "caution": "Some of these results are doubtful; see the notes after them.", "structure": {"cell": {"a": 7.743, "b": 7.926, "c": 13.184, "alpha": 75.27, "beta": 75.21, "gamma": 70.94}, "sites": [["C", "2i", 0.0392, 0.0692, 0.2931], ["C", "2i", 0.0874, 0.9782, 0.1975], ["C", "2i", 0.1071, 0.752, 0.888], ["C", "2i", 0.1365, 0.6329, 0.9923], ["C", "2i", 0.144, 0.5341, 0.656], ["C", "2i", 0.1679, 0.8227, 0.6895], ["C", "2i", 0.171, 0.4119, 0.5912], ["C", "2i", 0.2009, 0.6928, 0.6156], ["C", "2i", 0.2184, 0.7198, 0.7949], ["C", "2i", 0.2546, 0.4504, 0.4848], ["C", "2i", 0.2828, 0.7288, 0.5079], ["C", "2i", 0.2948, 0.8836, 0.1625], ["C", "2i", 0.31, 0.6078, 0.4416], ["C", "2i", 0.3314, 0.3818, 0.0843], ["C", "2i", 0.3964, 0.1269, 0.8454], ["H", "2i", 0.0203, 0.7892, 0.1594], ["H", "2i", 0.0704, 0.9664, 0.3637], ["H", "2i", 0.0786, 0.5055, 0.7394], ["H", "2i", 0.1262, 0.1598, 0.2794], ["H", "2i", 0.1284, 0.2889, 0.6227], ["H", "2i", 0.2239, 0.3116, 0.1141], ["H", "2i", 0.253, 0.9169, 0.6521], ["H", "2i", 0.3259, 0.8522, 0.4758], ["H", "2i", 0.3444, 0.6086, 0.7965], ["H", "2i", 0.3328, 0.4572, 0.1422], ["H", "2i", 0.3252, 0.0688, 0.8082], ["H", "2i", 0.3762, 0.6321, 0.3585], ["H", "2i", 0.356, 0.2746, 0.8244], ["H", "2i", 0.3665, 0.0867, 0.9321], ["H", "2i", 0.4665, 0.2875, 0.0635], ["O", "2i", 0.0198, 0.649, 0.0742], ["O", "2i", 0.0164, 0.1422, 0.7825], ["O", "2i", 0.0535, 0.111, 0.101], ["O", "2i", 0.2399, 0.1785, 0.4592], ["O", "2i", 0.2967, 0.5052, 0.9857], ["O", "2i", 0.3447, 0.7684, 0.108], ["O", "2i", 0.3636, 0.3502, 0.3243], ["O", "2i", 0.4069, 0.9457, 0.1948], ["N", "2i", 0.288, 0.3178, 0.4182]], "relaxed_in": "r²SCAN+rVV10", "starting_structure": "a measured one from the Crystallography Open Database"}, "values": {"host_band_gap_eV": 3.27, "stable_charges": [0], "further_charges_may_be_stable": true, "transition_levels": []}, "ground_state": {"method": "r²SCAN+rVV10", "program": "our DFT code", "energy_above_hull_meV_per_atom": 325, "magnetic_order": "none"}, "notes_on_the_results": {"notes": ["VASP then ran HSE06 on three of the defect's structures and on the perfect cell, with the atoms held. Those are the states that were stable in r²SCAN or might become so, and the hybrid hasn't tested any other charge. The valence-band top is the perfect cell's highest level, moved by r²SCAN's step from its k-point to the true top, and the gap of 3.3 eV is HSE06's by our DFT code.", "The defect is neutral at every Fermi level, with no level found in the gap. No positive state was found to be stable in the gap. No negative state was found to be stable in the gap (though the crossing (0/−1) lies only 0.35 eV inside the conduction band).", "Counting from the valence-band top, the study from r²SCAN+rVV10's energies, in the same gap, has no level in the gap.", "At a charge of 0, with one unpaired electron and 74% of the atoms' spin on one C, its nearest C (at first 1.09 Å away) moves about 0.1 Å outwards.", "It didn't settle on every site, so a lower one may have been missed.", "In our runs such a defect very seldom keeps an odd electron at every Fermi level, so another stable charge and its level may well have been missed.", "HSE06 often makes so wide a gap too narrow, by a few tenths of an eV or, in the widest, by over 2 eV, so levels may lie further from one edge or both than is given, and one just inside the true gap may be missed."], "on_the_method": {"known_error": "This sort of defect wasn't checked systematically, but donors' levels deeper than 0.1 eV were 0.3 eV from measured ones on average, and anion vacancies' 0.5 eV."}}, "run_times": {"this_property": ["Our DFT code, r²SCAN single point, 2 runs (78 atoms): 13 s (18 k-points) and 26 s (75 k-points) on 16 vCPUs.", "Our DFT code, r²SCAN single point with band energies, 3 runs (78 atoms): from 31 s (18 k-points, bands at 60 k-points) to 48 s (18 k-points, bands at 96 k-points) on 16 vCPUs (Intel Xeon), summing to 2.0 min.", "Our DFT code, HSE06 single point with band energies (78 atoms, 12 k-points, bands at 3 k-points): 6.3 min on 32 vCPUs (Intel Xeon).", "Our DFT code, r²SCAN DFPT Γ-point phonons, permittivity and Born charges with their ground state (78 atoms, 24 k-points, further k-points of its own for the field's response): 11 min on 16 vCPUs (Intel Xeon).", "pydefect, finite-size charge corrections, 9 runs: 2 to 3 s each on 4 vCPUs, summing to 20 s.", "Its runs, timed or not, include those on the perfect crystal, and the semilocal search for the defect's structures."]}}